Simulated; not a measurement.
{"material": "5 layers of BN, stacked as Ab Ca Ab Ca Ab", "series": ["5 layers of BN: the stacking changes", "BN in alternating (ABA) stacking: the number of layers changes"], "method": "Plane-wave PAW DFT in VASP, with static nuclei and a dipole correction, for a free-standing stack. It's relaxed in r²SCAN+rVV10 at 550 eV and 15×15 k-points, and again in each of rev-vdW-DF2, optB86b-vdW and LDA, on that method's own lattice. The lattice is the lone layer's. HSE06-D3(BJ) gives single points on the r²SCAN+rVV10 structures, at 450 eV and 12×12 k-points. Levels are generalised Kohn–Sham ones, on the mesh and the lines of symmetry, or for HSE06 on its mesh and at the main method's edges and valleys. Spin–orbit coupling is left out unless it's named, and starts with spin were tried in r²SCAN+rVV10. Each layer's type of structure is assumed, and it may never have been made in that form. The stacking is chosen, and keeps its threefold symmetry. It needn't be the lowest. The FFT grids are set by hand, so that compared runs share them, and VASP warns wherever one is under its accurate size.", "definitions": "A stacking's letters are its planes' sites from the bottom, with capitals for the anions and a space between layers. Two layers are parallel if the sites run the same way from the first plane of each to its second. The binding energy is against the layers alone on the same lattice, per area of one interface, and a spacing is between the facing planes of atoms. The potential's step is the electrostatic potential in the vacuum above less that below, and so is positive where the dipole points up. An electron's vacuum level is that much higher below than above. The polarisation is the dipole per area, which is ε₀ times the step. The moved electrons are those that cross the middle of a gap as the layers are put together.", "known_errors": ["Against measurements, r²SCAN+rVV10's mean absolute error, as a share of their mean, is 16% for the steps of BN's and four dichalcogenides' parallel stacks of 2 to 6 layers (chiefly Wang et al., arXiv:2108.07659, and Cao et al., arXiv:2407.20303; 14 values, mostly too low; 18% in changes between like cases, with 13 of 16 the right way; mark met); 0.3% for hexagonal layers' lattice constants, against their bulk crystals' (11 values, mostly too high; 2.2% in changes between like cases, with 53 of 53 the right way; mark met); 1.6% for the distances between layers' middles, against their bulk crystals' (13 values, mostly too high; 3.4% in changes between like cases, with 67 of 67 the right way; mark met). The marks are our own, and were set beforehand.", "r²SCAN+rVV10's steps are 10% off measured ones in bilayers and 20% in thicker stacks, for BN and dichalcogenides. It puts MoS₂'s above those of WS₂, MoSe₂ and WSe₂, where the one study of all four puts it lowest.", "The LDA has no long-range dispersion. Its binding energies in an early sample of bilayers differ from r²SCAN+rVV10's by 34% (144 cases, mostly below, and 50% at worst).", "Band edges and gaps weren't checked against measurements. These methods' gaps, HSE06's included, are usually under a free layer's quasiparticle gap."], "layers": [{"layer": "BN", "structure": "a flat honeycomb", "r²SCAN+rVV10": {"own_lattice_constant_A": 2.498, "strain_percent": 0.0, "size_of_its_own_step_V": 0.0}}], "each_layer_against_the_one_below": ["parallel", "parallel", "parallel", "parallel"], "lattice_constant_A": {"r²SCAN+rVV10": 2.498, "rev-vdW-DF2": 2.509, "optB86b-vdW": 2.51, "LDA": 2.489}, "binding_energy_meV_per_A2": {"r²SCAN+rVV10": 21.55, "LDA": 10.31}, "spacings_from_the_bottom_A": {"r²SCAN+rVV10": [3.275, 3.261, 3.261, 3.275], "rev-vdW-DF2": [3.269, 3.259, 3.259, 3.269], "optB86b-vdW": [3.255, 3.247, 3.247, 3.255], "LDA": [3.224, 3.228, 3.228, 3.224]}, "potential's_step_mV": {"r²SCAN+rVV10": 0.0, "rev-vdW-DF2": 0.0, "optB86b-vdW": 0.0, "LDA": 0.0, "HSE06-D3(BJ)": 0.0}, "methods_agree_on_its_sign": "too small to tell", "polarisation_pC_per_m": {"r²SCAN+rVV10": 0.0, "rev-vdW-DF2": 0.0, "optB86b-vdW": 0.0, "LDA": 0.0, "HSE06-D3(BJ)": 0.0}, "rise_of_the_mean_potential_at_the_atoms_from_each_layer_to_the_next_mV": {"r²SCAN+rVV10": [-90.2, 118.1, -118.1, 90.2], "rev-vdW-DF2": [-102.9, 131.7, -131.7, 102.9], "rev-vdW-DF2 with spin–orbit coupling": [-102.9, 131.7, -131.7, 102.9], "optB86b-vdW": [-112.4, 135.2, -135.2, 112.4], "LDA": [-126.3, 136.6, -136.6, 126.3], "HSE06": [-87.8, 111.1, -111.1, 87.8]}, "electrons_moved_up_across_each_gap_1e12_per_cm2": {"r²SCAN+rVV10": [2.98, -3.28, 3.28, -2.98]}, "gap_eV": {"r²SCAN+rVV10": 4.958, "rev-vdW-DF2": 4.339, "rev-vdW-DF2 with spin–orbit coupling": 4.339, "optB86b-vdW": 4.353, "LDA": 4.227, "HSE06": 5.697}, "valence_and_conduction_edges_against_the_vacuum_above_eV": {"r²SCAN+rVV10": [-6.014, -1.056], "rev-vdW-DF2": [-5.945, -1.607], "rev-vdW-DF2 with spin–orbit coupling": [-5.945, -1.607], "optB86b-vdW": [-5.909, -1.556], "LDA": [-6.026, -1.799], "HSE06": [-6.55, -0.853]}, "their_places": {"r²SCAN+rVV10": ["K, with 0%, 50%, 0%, 50% and 0% on the layers from the bottom", "M, with 6%, 19%, 48%, 19% and 6% on the layers from the bottom"], "rev-vdW-DF2 with spin–orbit coupling": ["K, with 0%, 50%, 0%, 50% and 0% on the layers from the bottom", "M, with 7%, 19%, 48%, 19% and 7% on the layers from the bottom"], "HSE06": ["0.95 of the way from Γ to K, with 6%, 38%, 13%, 38% and 6% on the layers from the bottom", "M, with 7%, 20%, 45%, 20% and 7% on the layers from the bottom"]}, "r²SCAN+rVV10_structure": {"cell_A": [[2.1632, -1.2489, 0.0], [2.1632, 1.2489, 0.0], [0.0, 0.0, 27.0]], "fractional_positions": {"N": "0.0000 0.0000 0.2579; 0.6667 0.6667 0.3792; 0.0000 0.0000 0.5000; 0.6667 0.6667 0.6208; 0.0000 0.0000 0.7421", "B": "0.3333 0.3333 0.2579; 0.0000 0.0000 0.3792; 0.3333 0.3333 0.5000; 0.0000 0.0000 0.6208; 0.3333 0.3333 0.7421"}}, "run_times": ["r²SCAN+rVV10 relaxation in VASP, 3 runs (2 atoms): 38 to 86 s each on 8 vCPUs (AMD EPYC).", "r²SCAN+rVV10 relaxation in VASP (10 atoms): 733 s on 16 vCPUs (AMD EPYC).", "r²SCAN+rVV10 single point and bands in VASP (10 atoms): 197 s on 32 vCPUs (AMD EPYC).", "rev-vdW-DF2 relaxation in VASP, 3 runs (2 to 10 atoms): 40 to 380 s each on 8 vCPUs (AMD EPYC).", "rev-vdW-DF2 single point and bands in VASP (10 atoms): 83 s on 16 vCPUs (AMD EPYC).", "rev-vdW-DF2 single point and bands with spin–orbit coupling in VASP (10 atoms): 326 s on 32 vCPUs (AMD EPYC).", "optB86b-vdW relaxation in VASP, 3 runs (2 to 10 atoms): 53 to 416 s each on 8 vCPUs (AMD EPYC).", "optB86b-vdW single point and bands in VASP (10 atoms): 131 s on 16 vCPUs (AMD EPYC).", "LDA relaxation in VASP, 3 runs (2 to 10 atoms): 17 to 364 s each on 8 vCPUs (AMD EPYC).", "LDA single point and bands in VASP (10 atoms): 93 s on 16 vCPUs (AMD EPYC).", "r²SCAN+rVV10 single points with spin in VASP (10 atoms): 391 s on 16 vCPUs (Intel Xeon).", "r²SCAN+rVV10 single points of the layers, together and alone, in VASP (10 atoms): 306 s on 16 vCPUs (AMD EPYC).", "HSE06-D3(BJ) single point in VASP (10 atoms): 487 s on 32 vCPUs (AMD EPYC)."]}